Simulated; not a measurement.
{"formula": "Na2Ta4O11", "space_group": "R-3c", "property": "relaxed structure and ground state", "method": {"name": "r²SCAN", "program": "VASP 6.6.1", "in_general": "The crystal is relaxed with density functional theory in VASP, a plane-wave PAW code, using r²SCAN, a meta-GGA functional, with spin. DFT starts from a learned potential's guess (PET-MAD or PET-OMat) where that lies near the starting structure, and from the starting structure too where the guess goes far. A few collinear magnetic orders are tried wherever a moment survives, and the relaxation keeps the starting symmetry unless such an order lowers it. All this is at 0 K, for perfectly ordered crystals, without zero-point energy, spin–orbit coupling, a Hubbard U or long-range dispersion forces. VASP gives the energies, forces and stresses, and our own optimiser moves the atoms and the cell, with the stress corrected for the finite cutoff."}, "structure": {"cell": {"a": 6.21, "c": 36.691}, "sites": [["Na", "12c", 0, 0, 0.1656], ["Ta", "6b", 0, 0, 0], ["Ta", "18e", 0.3635, 0, 0.25], ["O", "12c", 0, 0, 0.094], ["O", "18e", 0.7515, 0, 0.25], ["O", "36f", 0.0313, 0.2776, 0.5307]], "relaxed_in": "r²SCAN", "starting_structure": "a measured one from the Crystallography Open Database", "before_relaxation": {"space_group": "R-3c", "cell": {"a": 6.198, "c": 36.56}, "sites": [["Na", "12c", 0, 0, 0.1676], ["Ta", "6b", 0, 0, 0], ["Ta", "18e", 0.3661, 0, 0.25], ["O", "12c", 0, 0, 0.0939], ["O", "18e", 0.75, 0, 0.25], ["O", "36f", 0.0327, 0.2723, 0.5309]]}}, "values": {"volume_Å3_per_atom": 12.01, "density_g_per_cm3": 7.69, "formation_energy_eV_per_atom": -3.004, "cohesive_energy_eV_per_atom": 6.8, "band_gap_eV": 4.02, "least_direct_gap_eV": 4.12, "magnetic_order": "none"}, "measured": ["Measured at 293 K: a = 6.198 Å and c = 36.560 Å (Revue de Chimie Minerale 22, 817, 1985; COD 1518102). The relaxed volume is 0.8% larger. In the measured cell, the relaxed fractional coordinates put every atom within 0.08 Å of its measured place."], "notes_on_the_results": {"notes": ["Relaxed Na₂Ta₄O₁₁: space group R-3c, 34 atoms in the primitive cell, 12.01 Å³ per atom, 7.69 g/cm³", "Neighbours: Na has 7 O (3 at 2.45, 1 at 2.63 and 3 at 2.72 Å). Ta1 has 6 O at 1.98 Å [TaO₆ octahedron]. Ta2 has 7 O (6 at 1.96 to 2.02 and 1 at 2.41 Å) [TaO₇ pentagonal bipyramid]. O1 has 3 Ta at 2.02 Å and 1 Na at 2.63 Å. O2 has 3 Ta (2 at 2.00 and 1 at 2.41 Å, the nearest two 156° apart). O3 has 2 Ta at 1.96 and 1.98 Å (135° apart) and 2 Na at 2.45 and 2.72 Å. The shortest Ta–Ta distance is 3.43 Å, Na–Ta 3.59 Å and Na–Na 3.59 Å.", "Formation energy: −3.004 eV per atom, from bcc Na (space group Im-3m), bcc Ta (space group Im-3m) and O₂ molecules.", "Magnetism: no moments survive from a start with parallel spins.", "Band gap (r²SCAN): 4.02 eV, indirect, from Γ to the zone-boundary point k = (0, 0.5, 1). The least direct gap is 4.12 eV, at the zone-boundary point k = (0, 0.5, 1). Here k is in the reciprocal axes of the conventional cell."]}, "run_times": {"this_calculation": ["The learned potential PET-MAD, first guess at the structure, which DFT may not use (34 atoms): 15 s on 4 vCPUs (AMD EPYC).", "VASP, r²SCAN single point (34 atoms, 16 k-points, spin-polarised, light settings): 11 min on 4 vCPUs (AMD EPYC).", "VASP, r²SCAN single point (34 atoms, 50 k-points): 4.2 min on 16 vCPUs (Intel Xeon).", "The learned potential PET-OMat, finite-difference Hessian to precondition DFT's relaxation (34 atoms): 10 s on 4 vCPUs (Intel Xeon).", "VASP, r²SCAN relaxation (34 atoms, 16 k-points, 2 steps): 7.0 min on 16 vCPUs (AMD EPYC).", "VASP, r²SCAN single point with band energies (34 atoms, 32 k-points, bands at 61 k-points): 20 min on 16 vCPUs (AMD EPYC).", "Together these used 9.0 vCPU-hours."]}}